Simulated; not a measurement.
{"formula": "LaIr4Ge2", "space_group": "P4_2/mnm", "property": "orbital make-up of the electronic states", "method": {"name": "r²SCAN, with Löwdin's projections of the states", "program": "our DFT code", "known_error": "In our tests on 61 crystals, our DFT code and VASP agreed within 0.05 eV on a centre and 1 point on a share nine times in ten, but another choice of orbitals often changes a share by 10 to 60% of itself, and typically moves a centre by 0.1 eV, or by 0.3 for an early metal's d and 0.7 for a metal's p."}, "notes": ["Our DFT code projects the states on free atoms' orbitals, made orthogonal by Löwdin's method, and our own script averages over energy, so counts and shares are approximate.", "A shell's centre is the mean energy of the middle 80% of its filled states, over all its element's atoms, and its marks are the means around their 10% and 90% points. Its count includes its share of the bonds, so a formally empty shell has one too.", "Energies are from the Fermi level, and states are counted down to −12 eV, or −17 for La 5d, Ge 4s and Ge 4p. A shell may have gaps between its marks, so its centre is a mean and needn't be a level. Weight in a distant band can pull a mark far out, and the centre too.", "Densities of states are of both spins, and are converged to about 5%, except beside narrow peaks and in dips. Those at the Fermi level are averaged over about 0.1 eV, so beside a steep edge they take in its tail.", "The rest of the states lies in shells that aren't named, such as most elements' outer s, or in no orbital, as between the atoms. Most metals' empty p shells aren't projected on, so their neighbours' counts and shares take in part of that weight.", "The d shell of La is wide enough to take in part of the neighbours' states, so its weight in the filled states and at the Fermi level can be too high.", "The f shell of La is empty in the free atom, so its count is mixed in from other states, and its weight in the filled states and at the Fermi level depends much on the projection.", "These states are calculated without spin–orbit coupling, which would split Ir 5d."], "structure": {"cell": {"a": 7.795, "c": 3.927}, "sites": [["La", "2a", 0, 0, 0], ["Ir", "8i", 0.1544, 0.577, 0], ["Ge", "4f", 0.2734, 0.2734, 0]], "relaxed_in": "r²SCAN", "starting_structure": "a calculated one from the Alexandria database"}, "values": {"filled_shells": {"La 5d": {"electrons_per_atom": 2.3, "centre_eV": -3.35, "lower_mark_eV": -8.8, "upper_mark_eV": -1.1}, "La 4f": {"electrons_per_atom": 0.2, "centre_eV": -2.08, "lower_mark_eV": -5.6, "upper_mark_eV": -0.5}, "Ir 5d": {"electrons_per_atom": 7.9, "centre_eV": -3.43, "lower_mark_eV": -6.1, "upper_mark_eV": -1.0}, "Ge 4s": {"electrons_per_atom": 1.3, "centre_eV": -9.96, "lower_mark_eV": -11.1, "upper_mark_eV": -4.6}, "Ge 4p": {"electrons_per_atom": 2.8, "centre_eV": -4.44, "lower_mark_eV": -7.1, "upper_mark_eV": -1.6}}, "states_at_the_fermi_level_per_eV_per_atom": 0.41, "mean_states_per_eV_per_atom_in_ranges_from_the_fermi_level": {"−1.5 to 0 eV": 0.64, "−0.3 to 0 eV": 0.31, "0 to 0.3 eV": 0.54, "0 to 1.5 eV": 0.59}, "shares_at_the_fermi_level_percent": {"Ir 5d": 74, "Ge 4p": 10, "La 5d": 6, "Ge 4s": 2, "La 4f": 2, "the rest": 7}, "states_at_the_fermi_level_per_eV_per_atom_of_its_element": {"La 5d": 0.17, "La 4f": 0.046, "Ir 5d": 0.53, "Ge 4s": 0.025, "Ge 4p": 0.15}}, "ground_state": {"method": "r²SCAN", "program": "our DFT code", "energy_above_hull_meV_per_atom": 40, "magnetic_order": "none"}, "notes_on_the_results": {"notes": ["Within 1.5 eV of the Fermi level the density of states, per eV and atom and averaged over about 0.1 eV, is highest (1.02) at −0.70 eV. Within 1.5 eV of the Fermi level it is lowest (0.31) at −0.15 eV."]}, "run_times": {"this_property": ["Our DFT code, r²SCAN single point with density of states (14 atoms, 225 k-points, 1,377-point k-mesh for the density of states): 55 s on 16 vCPUs (Intel Xeon)."]}}